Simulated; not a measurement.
{"formula": "Np(BH4)3", "space_group": "Fm-3c", "property": "relaxed structure and formation energy", "method": {"name": "r²SCAN", "program": "dft", "known_error": "On compounds of Pa to Cm in our tests, with or without rVV10, it missed over 50 measured formation enthalpies by 0.07 to 0.08 eV per atom and 147 volumes by 2.2% on average."}, "notes": ["A learned potential took the relaxation's first steps, and DFT finished it. No distortion of lower symmetry was looked for, except any that an order of spins or orbitals brings, so the crystal may be unstable against one.", "The values with spin–orbit coupling rest on a further run, with no atom moved and the spins started along c. All the others leave it out. With Pa to Cm we haven't tested the coupling's effect on the formation energy against measurement, and it can differ much between functionals and between programs.", "The hull is built from a list of measured and predicted phases of these elements, in the same method. Most of those were relaxed by a learned potential and then loosely by DFT, which in a few left the potential's cell as it was.", "In our tests the cohesive energies of Th to Cm missed by up to 1 eV per atom.", "The formation energy leaves out zero-point energy, which matters with so much hydrogen.", "Through its 12 H, Np shares edges with 6 B. Through its 4 H, B shares edges with 2 Np.", "The formation energy is relative to α-Np, α-rhombohedral B and H₂ molecules.", "Our list of phases has no other structure of this formula, so none was compared.", "A partly filled 5f shell has several states in r²SCAN, and a calculation can end in one that is up to 0.1 eV per atom above the lowest, with another gap and another ranking of the magnetic orders.", "The moments on neptunium are the spins alone, without the orbital moment, which opposes the spin and is usually as large or larger. The real moments on neptunium, and their order, may be quite different, or they may vanish.", "Neptunium has no stable isotope, so this crystal is radioactive.", "With spin–orbit coupling a gap in r²SCAN is usually too narrow, so it needn't be nearer the real one than the gap without.", "r²SCAN can choose the wrong magnetic order, or give one to a crystal that really has none."], "structure": {"cell": {"a": 11.307}, "sites": [["Np", "8b", 0, 0, 0], ["B", "24c", 0.25, 0, 0], ["H", "96i", 0, 0.0902, 0.1895]], "relaxed_in": "r²SCAN", "before_relaxation": {"source": "a calculated one from the Alexandria database", "left_out_as_compressed": true, "compared_with": "the relaxed cell, which is over 3% larger"}}, "values": {"formation_energy_eV_per_atom": -0.306, "energy_above_hull_meV_per_atom": 0, "cohesive_energy_eV_per_atom": 3.49, "band_gap_eV": 2.14, "gap_is_direct": true, "least_direct_gap_eV": 2.14, "density_g_per_cm3": 2.59, "volume_Å3_per_atom": 11.29, "magnetic_order": "ferromagnetic", "kind_of_order_is_decided_in_this_method": true, "net_moment_μB_per_formula_unit": 4.0, "formation_energy_with_spin_orbit_eV_per_atom": -0.291, "band_gap_with_spin_orbit_eV": 1.87, "dimensions_of_bonding": 3, "is_polar": false, "nearest_neighbours_Å": {"B–H": 1.23, "Np–H": 2.37}, "neighbours": {"Np": "12 H at 2.37 Å [distorted NpH₁₂ icosahedron]", "B": "4 H at 1.23 Å", "H": "1 B at 1.23 Å and 1 Np at 2.37 Å"}, "lowest_mixture_of_other_formulas": [{"formula": "H2", "share_of_atoms": 0.422}, {"formula": "NpB12H12", "space_group": "P31c", "share_of_atoms": 0.391, "formation_energy_eV_per_atom": -0.285, "structure_is_by_analogy": true}, {"formula": "NpH3", "space_group": "Pm-3n", "share_of_atoms": 0.188, "formation_energy_eV_per_atom": -0.632, "structure_is_by_analogy": true}], "energy_above_that_mixture_meV_per_atom": -76}, "notes_on_the_results": {"notes": ["The relaxed crystal is itself among the listed phases, one from Alexandria.", "The band gap is direct, at a point near k = (0.5, 0.5, 0). Both edges of the gap belong to the majority spin. The valence bands are as high at Γ, to within 0.01 eV. r²SCAN puts the filled 5f levels of neptunium too high and the empty ones too low, so the real gap may be much wider than r²SCAN's. Here k is in the reciprocal axes of the conventional cell."]}, "run_times": {"relaxation_and_ground_state": ["The learned potential PET-OMat, first guess at the structure, which DFT may not use (32 atoms): 10 s on 4 vCPUs (AMD EPYC).", "r²SCAN single point, 6 runs (spin-polarised): from 7 s (32 atoms, 16 k-points, light settings) to 22 s (64 atoms, 8 k-points, light settings) on 4 vCPUs, summing to 81 s.", "r²SCAN single point, 6 runs (spin-polarised): from 7 s (32 atoms, 128 k-points) to 77 s (128 atoms, 32 k-points) on 16 vCPUs, summing to 2.6 min.", "r²SCAN relaxation (32 atoms, 3×3×3 k-mesh, spin-polarised, 5 steps): 21 s on 16 vCPUs (AMD EPYC).", "r²SCAN single point with band energies, 4 runs (32 atoms, spin-polarised): from 7 s (16 k-points, bands at 11 k-points) to 11 s (128 k-points, bands at 11 k-points) on 16 vCPUs, summing to 38 s.", "r²SCAN+SOC single point with band energies, 2 runs (32 atoms, 16 k-points): 54 s (bands at 11 k-points) and 72 s (with a search for the band edges over many further k-points) on 16 vCPUs.", "Together these used 98 vCPU-minutes."]}}